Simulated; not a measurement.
{"formula": "YRhB4", "space_group": "Pbam", "property": "orbital make-up of the electronic states", "method": {"name": "r²SCAN, with Löwdin's projections of the states", "program": "our DFT code", "known_error": "In our tests on 61 crystals, our DFT code and VASP agreed within 0.05 eV on a centre and 1 point on a share nine times in ten, but another choice of orbitals often changes a share by 10 to 60% of itself, and typically moves a centre by 0.1 eV, or by 0.3 for an early metal's d and 0.7 for a metal's p."}, "notes": ["Our DFT code projects the states on free atoms' orbitals, made orthogonal by Löwdin's method, and our own script averages over energy, so counts and shares are approximate.", "A shell's centre is the mean energy of the middle 80% of its filled states, over all its element's atoms, and its marks are the means around their 10% and 90% points. Its count includes its share of the bonds, so a formally empty shell has one too.", "Energies are from the Fermi level, and states are counted down to −12 eV, or −17 for Y 4d and B 2p. A shell may have gaps between its marks, so its centre is a mean and needn't be a level. Weight in a distant band can pull a mark far out, and the centre too.", "Densities of states are of both spins, and are converged to about 5%, except beside narrow peaks and in dips. Those at the Fermi level are averaged over about 0.1 eV, so beside a steep edge they take in its tail.", "The rest of the states lies in shells that aren't named, such as most elements' outer s, or in no orbital, as between the atoms. Most metals' empty p shells aren't projected on, so their neighbours' counts and shares take in part of that weight.", "The d shell of Y is wide enough to take in part of the neighbours' states, so its weight in the filled states and at the Fermi level can be too high.", "The remaining notes are on the crystal's structure and ground state.", "A real form can lie above another if it is made at high pressure or temperature. DFT can also misrank two forms, as r²SCAN puts rutile above anatase, and hcp Co above bcc."], "structure": {"cell": {"a": 5.954, "b": 11.547, "c": 3.557}, "sites": [["Y", "4g", 0.131, 0.1489, 0], ["Rh", "4g", 0.142, 0.4057, 0], ["B", "4h", 0.0224, 0.6922, 0.5], ["B", "4h", 0.112, 0.5467, 0.5], ["B", "4h", 0.1368, 0.9692, 0.5], ["B", "4h", 0.2109, 0.8132, 0.5]], "relaxed_in": "r²SCAN", "starting_structure": "a calculated one from the Materials Project"}, "values": {"filled_shells": {"Y 4d": {"electrons_per_atom": 2.0, "centre_eV": -4.41, "lower_mark_eV": -10.0, "upper_mark_eV": -1.2}, "Rh 4d": {"electrons_per_atom": 8.0, "centre_eV": -3.89, "lower_mark_eV": -6.9, "upper_mark_eV": -1.4}, "B 2p": {"electrons_per_atom": 2.5, "centre_eV": -4.81, "lower_mark_eV": -9.6, "upper_mark_eV": -1.7}}, "states_at_the_fermi_level_per_eV_per_atom": 0.22, "mean_states_per_eV_per_atom_in_ranges_from_the_fermi_level": {"−1.5 to 0 eV": 0.2, "−0.3 to 0 eV": 0.22, "0 to 0.3 eV": 0.24, "0 to 1.5 eV": 0.28}, "shares_at_the_fermi_level_percent": {"B 2p": 40, "Rh 4d": 35, "Y 4d": 19, "the rest": 5}, "states_at_the_fermi_level_per_eV_per_atom_of_its_element": {"Y 4d": 0.25, "Rh 4d": 0.46, "B 2p": 0.13}}, "ground_state": {"method": "r²SCAN", "program": "our DFT code", "energy_above_hull_meV_per_atom": 7, "magnetic_order": "none"}, "notes_on_the_results": {"notes": ["Within 1.5 eV of the Fermi level the density of states, per eV and atom and averaged over about 0.1 eV, is highest (0.37) at +1.00 eV. Within 1.5 eV of the Fermi level it is lowest (0.11) at −0.95 eV.", "The remaining notes are on the crystal's structure and ground state.", "The crystal lies 7 meV per atom above another structure of this formula, one built by analogy with a form of YNiB₄, in space group I4/mmm."]}, "run_times": {"this_property": ["Our DFT code, r²SCAN single point with density of states (24 atoms, 180 k-points, 1,188-point k-mesh for the density of states): 33 s on 16 vCPUs (AMD EPYC)."]}}